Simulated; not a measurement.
{"formula": "Cs5RbZnCoO5", "space_group": "Cm", "property": "magnetic ground state among collinear orders", "method": {"name": "r²SCAN+U+rVV10 (U = 2.3 eV on Co)", "program": "dft", "known_error": "On oxides and halides with a U in our tests, it told rightly whether a magnet has a net moment or is an antiferromagnet in 158 of 184, missed measured ordered moments by 0.3 μB on average, and gave an order to 10 of 11 that really have none. Its competing phases and elements may have used any of our builds. Put on one zero, their energies agreed within 0.13 meV per atom in nine of ten, but about one magnetic run in fifty ended in another state."}, "notes": ["The moments are spins alone, and a site's is that within a sphere whose radius is about 0.4 of its atom's shortest bond.", "A label such as O1 counts that element's sites, in the structure's order.", "In our tests on oxides, the gap in r²SCAN with a U missed measured ones by 0.5 eV on average, and was about as often too wide as too narrow."], "caution": "Some of these results are doubtful; see the notes after them.", "structure": {"cell": {"a": 7.47, "b": 12.077, "c": 7.198, "beta": 98.28}, "sites": [["Cs", "2a", 0, 0, 0], ["Cs", "4b", 0.1476, 0.2955, 0.804], ["Cs", "4b", 0.1661, 0.2563, 0.3068], ["Rb", "2a", 0.2692, 0, 0.6545], ["Zn", "2a", 0.8562, 0, 0.4743], ["Co", "2a", 0.4558, 0, 0.1077], ["O", "2a", 0.7004, 0, 0.2397], ["O", "4b", 0.3546, 0.1328, 0.0313], ["O", "4b", 0.4528, 0.3677, 0.5858]], "relaxed_in": "r²SCAN+U+rVV10 (U = 2.3 eV on Co)", "starting_structure": "a calculated one from the Open Quantum Materials Database"}, "values": {"magnetic_order": "ferromagnetic", "kind_of_order_is_decided_in_this_method": false, "net_moment_μB_per_formula_unit": 3.0, "magnetisation_T": 0.11, "site_moments_μB": {"Co": 2.35, "O1": 0.07, "O2": 0.16}, "list_of_orders": [{"order": "spins opposed in half of the Co–Co pairs at 7.10 Å and all at 7.20 Å", "energy_meV_per_magnetic_atom": -0.2}, {"order": "spins opposed in all of the Co–Co pairs at 7.10 Å and all at 7.20 Å", "energy_meV_per_magnetic_atom": -0.1}, {"order": "spins opposed in half of the Co–Co pairs at 7.10 Å and none at 7.20 Å", "energy_meV_per_magnetic_atom": -0.1}, {"order": "spins opposed in none of the Co–Co pairs at 7.10 Å and all at 7.20 Å", "energy_meV_per_magnetic_atom": 0.0}, {"order": "parallel spins", "energy_meV_per_magnetic_atom": 0}]}, "ground_state": {"method": "r²SCAN+U+rVV10", "program": "dft", "energy_above_hull_meV_per_atom": 21}, "notes_on_the_results": {"notes": ["By their coarse meshes of k-points, the list's energies can be several meV off.", "The lowest calculated mixture of competing phases rests on the fitted energy of Co, with which that metal's compounds are usually off by 0.1 eV for each of its atoms, and seldom by over 0.3. Alloys and other metal-rich compounds of Co are left out in r²SCAN+U+rVV10, and one of them might lower the mixture.", "The magnetic order is undecided, since the lowest states are too close to rank with confidence. One of them has opposed spins and no net moment, and the values are for another. The spins lie 7.1 Å or more apart and hardly couple, so they would be paramagnetic at all but the lowest temperatures.", "No state is clearly lower than this one, of those found from seven collinear starts. The list's distances and energies, per Co, are from rougher runs with fewer k-points, on the structure relaxed from parallel spins. With the full k-points, and relaxed only where that promised a gain, the best other state lies 0.2 meV per Co lower. That is so slight that parallel spins are shown by convention. The gap depends on the order: in r²SCAN+U+rVV10 and on the same k-points, another state, with opposed spins and no net moment, has a gap that is 0.10 eV wider. The list leaves out further states, from 0.0 up.", "The electrons with a U may settle in several states, and this is the lowest that a search found in this cell."]}}